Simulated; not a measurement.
{"formula": "Na3LuCl6", "space_group": "R-3", "property": "refractive index and optical absorption", "method": {"name": "r²SCAN+rVV10 by independent particles, moved to HSE06's gap, without excitons, local fields, phonons or spin–orbit coupling", "program": "dft", "known_error": "In our tests on 54 crystals with direct gaps over 1.2 eV, it missed the refractive index measured below the gap by 3% on average, while Abbe numbers were about a quarter too high, and absorption near the edge was often only half the measured."}, "notes": ["The onsets rest on HSE06's gap, which is too narrow in such halides, and leave out excitons, which lower a real edge and so take back part of that error. In our tests on five, that gap lay from 1.5 eV under the measured edge of absorption to 0.3 above it.", "The remaining notes are on the crystal's structure and ground state.", "The gap of a halide in r²SCAN+rVV10 is typically 25 to 35% too narrow, by our tests."], "caution": "Some of these results are doubtful; see the notes after them.", "structure": {"cell": {"a": 6.921, "c": 18.276}, "sites": [["Na", "3a", 0, 0, 0], ["Na", "6c", 0, 0, 0.3019], ["Lu", "3b", 0, 0, 0.5], ["Cl", "18f", 0.0236, 0.3098, 0.5846]], "relaxed_in": "r²SCAN+rVV10", "starting_structure": "a calculated one from the Open Quantum Materials Database"}, "values": {"refractive_index_at_long_wavelengths": 1.65, "electronic_permittivity": 2.73, "refractive_index_at_589_nm": 1.68, "refractive_index_at_589_nm_by_polarisation": {"across c": 1.67, "along c": 1.68}, "birefringence_at_long_wavelengths": 0.01, "birefringence_at_589_nm": 0.011, "abbe_number": 44, "onset_of_direct_absorption_at_1_per_μm_eV": 6.99, "onset_above_band_gap_eV": 0.05, "onset_of_direct_absorption_at_10_per_μm_eV": 7.09, "direct_absorption_at_589_nm_per_μm": 0, "efficiency_of_an_ideal_solar_cell_0.5_μm_thick_by_direct_absorption_percent": 0.0}, "ground_state": {"method": "r²SCAN+rVV10", "program": "dft", "energy_above_hull_meV_per_atom": 12, "magnetic_order": "none"}, "notes_on_the_results": {"notes": ["Every transition is moved up by 0.75 eV, which makes the least direct gap 6.94 eV, as in HSE06. That is also its band gap.", "The transition across r²SCAN+rVV10's least direct gap, at Γ, is allowed: its Kane energy 2|p|²/m is 3.67 eV, as a mean over polarisations (0.00 across c and 11 along c). Another strong transition lies only 0.08 eV higher, and isn't counted.", "Some polarisation reaches 1 per μm at 6.95 eV, and at 7.04 eV all of them do, a spread of 0.09 eV. By axis, it is first reached at 7.04 eV across c and 6.95 eV along c.", "Up to 14 eV, the mean ε₂, smoothed by 0.1 eV, has peaks of 5.1 at 7.6 eV, 3.9 at 9.8 eV and 4.2 at 10.8 eV.", "Spin–orbit coupling, which is left out, narrows the band gap by 0.06 eV, and may move the onsets by as much.", "The remaining notes are on the crystal's structure and ground state.", "The crystal lies 12 meV per atom above another structure of this formula, one built by analogy with a form of Na₃GdBr₆, in space group R3."]}, "run_times": {"this_property": ["HSE06 single point with band energies (10 atoms, 25 k-points, bands at 4 k-points): 9 s on 16 vCPUs (AMD EPYC).", "r²SCAN+rVV10 single point with independent-particle optics (10 atoms, 4×4×4 k-mesh, 102 bands, k·p interpolation between the k-points): 23 s on 4 vCPUs (AMD EPYC).", "r²SCAN+rVV10 single point with independent-particle optics (10 atoms, 4×4×4 k-mesh, 1 k-point for the optics, 35 empty bands): 31 s on 4 vCPUs (Intel Xeon).", "Together these used 6.0 vCPU-minutes."]}}